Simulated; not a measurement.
{"formula": "Hf2FeIr", "space_group": "P4/mmm", "property": "plasma frequency and Fermi velocity", "method": {"name": "r²SCAN", "program": "The DFT code and BoltzTraP2 26.3.1", "known_error": "In our tests on 28 metals, its plasma frequencies missed the measured ones by 13% in the median and were mostly too high, most of all in the magnets Fe and FeSn, at 1.7 and 2.6 times the measured."}, "notes": ["BoltzTraP2 interpolated the bands from 671 irreducible k-points. The sums over the Fermi surface are at 300 K, without spin–orbit coupling. The plasma frequency is Drude's, unscreened. All electrons are taken to have one mean free path λ, which isn't calculated. Correlations that make electrons heavier are left out.", "These are the figures of the magnetic order that is given, and can change much with that order.", "The remaining notes are on the crystal's structure and ground state.", "r²SCAN puts the magnetic metals Cr, Fe and Co too low in energy beside many of their compounds, so one that has been made can seem unstable, most of all where that element is among its competing phases.", "r²SCAN can give a metal moments that are too large, or that the real one lacks, and can choose the wrong order."], "caution": "The crystal's structure or ground state is in some doubt; see the notes after the results.", "structure": {"cell": {"a": 3.201, "c": 6.466}, "sites": [["Hf", "2g", 0, 0, 0.2392], ["Fe", "1c", 0.5, 0.5, 0], ["Ir", "1d", 0.5, 0.5, 0.5]], "relaxed_in": "r²SCAN", "starting_structure": "a calculated one from the Open Quantum Materials Database"}, "values": {"plasma_frequency_eV": 4.61, "rms_fermi_velocity_1e5_m_per_s": 5.65, "resistivity_times_mean_free_path_1e-16_ohm_m2": 13.7, "lowest_plasma_frequency_eV": 4.41, "highest_plasma_frequency_eV": 4.7, "resistivity_times_mean_free_path_along_best_axis_1e-16_ohm_m2": 13.0, "resistivity_times_mean_free_path_along_worst_axis_1e-16_ohm_m2": 15.4, "spin_polarisation_of_current_percent": 76}, "ground_state": {"method": "r²SCAN", "program": "dft", "energy_above_hull_meV_per_atom": 54, "magnetic_order": "ferromagnetic"}, "notes_on_the_results": {"notes": ["The plasma frequency is 4.70 eV in the ab plane and 4.41 along c, with a root mean square of 4.61.", "The resistivity times λ is 13.0 × 10⁻¹⁶ Ω m² in the ab plane and 15.4 along c, with a harmonic mean of 13.7.", "The mean plasma frequency is 4.33 eV for the majority spin and 1.58 eV for the minority spin, which add in squares. In these sums the two spins have 0.34 and 0.08 states per eV and atom, with root-mean-square velocities of 5.88 and 4.51 × 10⁵ m/s. With one relaxation time, the current's spin polarisation is 76%, in favour of the majority spin.", "The remaining notes are on the crystal's structure and ground state.", "Another structure of this formula, one from the Materials Project in space group Fm-3m, lies 38 meV per atom below the crystal."]}, "run_times": {"this_property": ["r²SCAN single point with band energies, 5 runs (4 atoms, 3,600 k-points, spin-polarised): from 18 s (bands at 108 k-points) to 29 s (bands at 320 k-points) on 16 vCPUs, summing to 1.9 min.", "BoltzTraP2, band interpolation and Boltzmann transport, 3 runs (4 atoms, 9 bands): from 16 s (671 irreducible k-points) to 17 s (264 irreducible k-points) on 4 vCPUs (AMD EPYC), summing to 50 s.", "Together these used 33 vCPU-minutes."]}}